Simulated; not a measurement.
{"formula": "HfMn2", "space_group": "P6_3/mmc", "property": "relaxed structure and ground state", "method": {"name": "HSEsol", "program": "dft", "in_general": "The crystal is relaxed with density functional theory in a plane-wave PAW code, using HSEsol, a hybrid of PBEsol with a quarter of exact exchange at short range, with spin. DFT starts from a learned potential's guess (PET-MAD or PET-OMat) where that lies near the starting structure, and from the starting structure too where the guess goes far. A few collinear magnetic orders are tried wherever a moment survives, and the relaxation keeps the starting symmetry unless such an order lowers it. All this is at 0 K, for perfectly ordered crystals, without zero-point energy, spin–orbit coupling, a Hubbard U or long-range dispersion forces. Here r²SCAN relaxes each crystal first and searches its magnetic orders. HSEsol then relaxes it again on a coarser k-mesh, and its energy is corrected to the usual mesh by the change that r²SCAN shows between the two. In HSE06, where we tested it, that leaves an error of about 2 meV per atom in an insulator, and up to 20 in a metal. Where both functionals give a crystal no moments and a gap of over 0.15 eV, and r²SCAN shows that the coarser mesh displaces its structure, that is corrected in the same way.", "caveats": ["In a magnetic alloy or element, HSEsol has several states of the d orbitals, and one of lower symmetry may lie below this one. In our tests in HSE06 one did in four of eight such metals, by 0.04 to 0.21 eV per atom. Opposed spins can themselves lower the symmetry and reach such a state, so the difference between the two orders may be off by as much.", "HSEsol keeps HSE06's screening length, which HSE06's authors chose partly by its agreement with 13 solids' measured band gaps."]}, "notes": ["In a magnetic alloy or element, HSEsol has several states of the d orbitals, and one of lower symmetry may lie below this one. In our tests in HSE06 one did in four of eight such metals, by 0.04 to 0.21 eV per atom. Opposed spins can themselves lower the symmetry and reach such a state, so the difference between the two orders may be off by as much.", "HSEsol began from r²SCAN's result, and ran on a coarser k-mesh. Its energy is corrected to the usual mesh by the change that r²SCAN shows between the two, which in a metal leaves it uncertain by 5 to 20 meV per atom."], "structure": {"cell": {"a": 5.331, "c": 8.483}, "sites": [["Hf", "4f", "1/3", "2/3", 0.0675], ["Mn", "2a", 0, 0, 0], ["Mn", "6h", 0.828, 0.656, 0.25]], "relaxed_in": "HSEsol", "starting_structure": "a measured one from the Crystallography Open Database", "before_relaxation": {"space_group": "P6_3/mmc", "cell": {"a": 4.995, "c": 8.213}, "sites": [["Hf", "4f", "1/3", "2/3", 0.063], ["Mn", "2a", 0, 0, 0], ["Mn", "6h", 0.833, 0.666, 0.25]]}}, "values": {"volume_Å3_per_atom": 17.4, "density_g_per_cm3": 9.17, "formation_energy_eV_per_atom": -0.014, "band_gap_eV": 0.0, "magnetic_order": "antiferromagnetic", "net_spin_moment_μB_per_formula_unit": 0.0, "largest_atomic_spin_moment_μB": 4.01}, "measured": ["Measured at an unlisted temperature: a = 4.995 Å and c = 8.213 Å (Wernick and Haszko, Journal of Physics and Chemistry of Solids 18, 207, 1961; COD 1523075). The relaxed volume is 17.6% larger. In the measured cell, the relaxed fractional coordinates put every atom within 0.05 Å of its measured place."], "notes_on_the_results": {"notes": ["Relaxed HfMn₂: space group P6_3/mmc, 12 atoms in the primitive cell, 17.40 Å³ per atom, 9.17 g/cm³", "Neighbours: Hf has 12 Mn (9 at 3.08 and 3 at 3.13 Å) and 4 Hf (1 at 3.10 and 3 at 3.28 Å). Mn1 has 6 Mn at 2.65 Å and 6 Hf at 3.13 Å [icosahedron]. Mn2 has 6 Mn (2 at 2.58, 2 at 2.65 and 2 at 2.75 Å) and 6 Hf at 3.08 Å [icosahedron].", "Formation energy: −0.014 eV per atom, from hcp Hf (space group P6_3/mmc) and antiferromagnetic δ-Mn (space group Im-3m, not its usual form).", "Magnetism: antiferromagnetic, with no net moment. Spins are opposed in 2/3 of the Mn2–Mn2 pairs at 2.58 Å and in all of the Mn1–Mn2 pairs at 2.65 Å. The moments within atomic spheres, whose radii are about 0.4 of each atom's shortest bond and so grow with it, are Hf ±0.44; Mn1 ±4.01; Mn2 ±3.93 and ±3.85 μB. r²SCAN searched the magnetic orders from 38 collinear starts, and its best whose large Mn spins aren't parallel was then relaxed in HSEsol too. In HSEsol that lies 169 meV per Mn below the state whose large Mn spins are parallel, give or take 30 on these k-meshes. In r²SCAN itself, the best order whose large Mn spins aren't parallel lies 199 meV per Mn below the state whose large Mn spins are parallel.", "This order strains the crystal by up to 1.1% and shifts atoms by up to 0.10 Å, which is averaged out in the structure above.", "r²SCAN had relaxed the crystal to 15.83 Å³ per atom.", "Band gap (HSEsol): none, so it is a metal."]}, "run_times": {"this_calculation": ["r²SCAN single point, 7 runs (12 atoms, spin-polarised): from 23 s (75 k-points) to 4.1 min (245 k-points, light settings) on 4 vCPUs, summing to 7.4 min.", "r²SCAN single point (12 atoms, 245 k-points, spin-polarised, light settings): 3.8 min on 16 vCPUs (AMD EPYC).", "r²SCAN single point (24 atoms, 160 k-points, spin-polarised, light settings): 6.0 min on 32 vCPUs (AMD EPYC).", "r²SCAN relaxation, 9 runs (spin-polarised): from 12 s (12 atoms, 320 k-points, 6 steps) to 3.0 min (12 atoms, 320 k-points, 8 steps) on 16 vCPUs, summing to 8.8 min.", "r²SCAN single point, 20 runs (12 atoms): from 7 s (245 k-points, light settings) to 5.0 min (245 k-points, spin-polarised, light settings) on 4 vCPUs, summing to 15 min.", "r²SCAN single point, 21 runs (spin-polarised): from 10 s (12 atoms, 600 k-points) to 58 s (24 atoms, 160 k-points, light settings) on 16 vCPUs, summing to 10 min.", "HSEsol single point, 3 runs (spin-polarised): from 89 s (12 atoms, 108 k-points) to 19 min (24 atoms, 54 k-points) on 32 vCPUs, summing to 34 min.", "HSEsol single point, with its SCF unconverged, 2 runs (12 atoms, 108 k-points, spin-polarised): 70 s to 2.0 min each on 32 vCPUs (AMD EPYC).", "HSEsol relaxation, 2 runs (spin-polarised): 13 min (12 atoms, 108 k-points, 6 steps) and 80 min (24 atoms, 54 k-points, 8 steps) on 32 vCPUs (AMD EPYC).", "Together these used 80 vCPU-hours."]}}